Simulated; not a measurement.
{"series": "Core levels of the products of the adsorption of the hydrides of group 16 on bare Mo(110)", "what_changes": "the element", "about": "These values are gathered from the members' own records, and the series may have further members that aren't given here. A pair of members is compared in the methods that have both. The methods disagree on it if two put it in opposite orders, each by more than any stated margin, and it's otherwise too close to tell if one is within that margin. Signs are counted likewise. A percentage is null where the mean size is within the margin. Agreement between methods doesn't show that they're right.", "quantities": [{"quantity": "shift of the named atom's line from the free molecule's, in eV", "methods_and_checks": ["Plane-wave PAW DFT in VASP 6.6.1, as the difference of total energies with and without a core hole, corrected on a surface for the hole's periodic images. Each functional takes the same structure, which r²SCAN+rVV10 in our DFT code relaxed, mostly from a learned potential's proposal. Each element's binding energies are tied to one measured line, so the functionals' agreement on their size shows little, and it's their changes between members that test them. The runs have a frozen core, and on our test molecules r²SCAN's 2p shifts of Al, Si, P and S were on average 6 to 7% larger than all-electron PySCF's, by up to 0.6 eV, and some metals' were off by as large a share or more. A small shift whose initial- and final-state parts nearly cancel can be off by a larger one. A member with unlike atoms of an element gives the sort that its note names. Unless the quantity names an element, that atom can be of another element from one member to the next, as the one that binds comes first. Outside metals each face has its own zero, its vacuum level, so a change of binding energy between faces includes that of their potentials, and spectra wouldn't show it as it stands. Members can differ in their site and coverage, and their own records have the known errors."], "members": [{"member": "H2O", "note": "1s of O in OH, bonded to H, and to 3 Mo of the surface; counted from free H2O's O bonded to 2 H", "r²SCAN": -2.88, "RPBE": -3.1, "PBEsol": -2.65}, {"member": "H2S", "note": "2p3/2 of S, bonded to 4 Mo of the surface; counted from free H2S's S bonded to 2 H", "r²SCAN": -3.96, "RPBE": -4.05, "PBEsol": -3.65}, {"member": "H2Se", "note": "3d5/2 of Se, bonded to 4 Mo of the surface; counted from free H2Se's Se bonded to 2 H; its sort is unchecked against measurements", "r²SCAN": -3.73, "RPBE": -3.77, "PBEsol": -3.43}], "agreement": {"margin": 0.1, "all methods": {"on_each_member's_sign": {"agree": 3, "disagree": 0}, "on_each_pair's_order": {"agree": 3, "disagree": 0}}, "RPBE against r²SCAN": {"on_each_member's_sign": {"agree": 3, "disagree": 0}, "on_each_pair's_order": {"agree": 3, "disagree": 0}, "mean_difference": -0.117, "mean_absolute_difference_as_percent_of_the_mean_size": 3.3, "mean_absolute_difference_in_changes_between_members_as_percent_of_their_mean_size": 16.7}, "PBEsol against r²SCAN": {"on_each_member's_sign": {"agree": 3, "disagree": 0}, "on_each_pair's_order": {"agree": 3, "disagree": 0}, "mean_difference": 0.28, "mean_absolute_difference_as_percent_of_the_mean_size": 7.9, "mean_absolute_difference_in_changes_between_members_as_percent_of_their_mean_size": 7.4}}}, {"quantity": "shift from the substrate's own line, of a surface atom that the species has changed, in eV", "methods_and_checks": ["Plane-wave PAW DFT in VASP 6.6.1, as the difference of total energies with and without a core hole, corrected on a surface for the hole's periodic images. Each functional takes the same structure, which r²SCAN+rVV10 in our DFT code relaxed, mostly from a learned potential's proposal. Each element's binding energies are tied to one measured line, so the functionals' agreement on their size shows little, and it's their changes between members that test them. The runs have a frozen core, and on our test molecules r²SCAN's 2p shifts of Al, Si, P and S were on average 6 to 7% larger than all-electron PySCF's, by up to 0.6 eV, and some metals' were off by as large a share or more. A small shift whose initial- and final-state parts nearly cancel can be off by a larger one. A member with unlike atoms of an element gives the sort that its note names. Unless the quantity names an element, that atom can be of another element from one member to the next, as the one that binds comes first. Outside metals each face has its own zero, its vacuum level, so a change of binding energy between faces includes that of their potentials, and spectra wouldn't show it as it stands. Members can differ in their site and coverage, and their own records have the known errors."], "members": [{"member": "H2O", "note": "3d5/2 of surface Mo bonded to 10 Mo, and to O of the species", "r²SCAN": -0.08, "RPBE": -0.1, "PBEsol": -0.09}, {"member": "H2S", "note": "3d5/2 of surface Mo bonded to 10 Mo, and to S of the species", "r²SCAN": -0.07, "RPBE": -0.1, "PBEsol": -0.11}, {"member": "H2Se", "note": "3d5/2 of surface Mo bonded to 10 Mo, and to Se of the species; its sort is unchecked against measurements", "r²SCAN": -0.12, "RPBE": -0.14, "PBEsol": -0.14}], "agreement": {"margin": 0.1, "all methods": {"on_each_member's_sign": {"agree": 1, "disagree": 0, "too_close_to_tell": 2}, "on_each_pair's_order": {"agree": 0, "disagree": 0, "too_close_to_tell": 3}}, "RPBE against r²SCAN": {"on_each_member's_sign": {"agree": 1, "disagree": 0, "too_close_to_tell": 2}, "on_each_pair's_order": {"agree": 0, "disagree": 0, "too_close_to_tell": 3}, "mean_difference": -0.0233, "mean_absolute_difference_as_percent_of_the_mean_size": null, "mean_absolute_difference_in_changes_between_members_as_percent_of_their_mean_size": null}, "PBEsol against r²SCAN": {"on_each_member's_sign": {"agree": 1, "disagree": 0, "too_close_to_tell": 2}, "on_each_pair's_order": {"agree": 0, "disagree": 0, "too_close_to_tell": 3}, "mean_difference": -0.0233, "mean_absolute_difference_as_percent_of_the_mean_size": null, "mean_absolute_difference_in_changes_between_members_as_percent_of_their_mean_size": null}}}]}